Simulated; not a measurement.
{"formula": "Ti2MoNi9", "space_group": "P4/mmm", "property": "plasma frequency and Fermi velocity", "method": {"name": "r²SCAN", "program": "The DFT code and BoltzTraP2 26.3.1", "known_error": "In our tests on 28 metals, its plasma frequencies missed the measured ones by 13% in the median and were mostly too high, most of all in the magnets Fe and FeSn, at 1.7 and 2.6 times the measured."}, "notes": ["BoltzTraP2 interpolated the bands from 2356 irreducible k-points. The sums over the Fermi surface are at 300 K, without spin–orbit coupling. The plasma frequency is Drude's, unscreened. All electrons are taken to have one mean free path λ, which isn't calculated. Correlations that make electrons heavier are left out.", "These are the figures of the magnetic order that is given, and can change much with that order.", "The remaining notes are on the crystal's structure and ground state.", "r²SCAN can give a metal moments that are too large, or that the real one lacks, and can choose the wrong order."], "caution": "The crystal's structure or ground state is in some doubt; see the notes after the results.", "structure": {"cell": {"a": 3.583, "c": 10.775}, "sites": [["Ti", "2g", 0, 0, 0.335], ["Mo", "1a", 0, 0, 0], ["Ni", "1c", 0.5, 0.5, 0], ["Ni", "2e", 0, 0.5, 0.5], ["Ni", "2h", 0.5, 0.5, 0.3344], ["Ni", "4i", 0, 0.5, 0.1687]], "relaxed_in": "r²SCAN", "starting_structure": "a calculated one from the Alexandria database"}, "values": {"plasma_frequency_eV": 2.31, "rms_fermi_velocity_1e5_m_per_s": 1.93, "resistivity_times_mean_free_path_1e-16_ohm_m2": 22.6, "lowest_plasma_frequency_eV": 1.37, "highest_plasma_frequency_eV": 2.65, "resistivity_times_mean_free_path_along_best_axis_1e-16_ohm_m2": 17.6, "resistivity_times_mean_free_path_along_worst_axis_1e-16_ohm_m2": 52.8, "spin_polarisation_of_current_percent": 10}, "ground_state": {"method": "r²SCAN", "program": "dft", "energy_above_hull_meV_per_atom": 91, "magnetic_order": "ferromagnetic", "kind_of_order_is_decided_in_this_method": false}, "notes_on_the_results": {"notes": ["The plasma frequency is 2.65 eV in the ab plane and 1.37 along c, with a root mean square of 2.31.", "The resistivity times λ is 17.6 × 10⁻¹⁶ Ω m² in the ab plane and 52.8 along c, with a harmonic mean of 22.6.", "The mean plasma frequency is 1.71 eV for the majority spin and 1.55 eV for the minority spin, which add in squares. In these sums the two spins have 0.56 and 0.07 states per eV and atom, with root-mean-square velocities of 1.52 and 3.77 × 10⁵ m/s. With one relaxation time, the current's spin polarisation is 10%, in favour of the majority spin.", "The remaining notes are on the crystal's structure and ground state.", "The magnetic order is undecided, since the lowest states are too close to rank with confidence."]}, "run_times": {"this_property": ["r²SCAN single point with band energies, 17 runs (12 atoms, 784 k-points, spin-polarised): from 25 s (bands at 60 k-points) to 70 s (bands at 320 k-points) on 16 vCPUs (Intel Xeon), summing to 13 min.", "BoltzTraP2, band interpolation and Boltzmann transport, 5 runs (12 atoms, 19 bands): from 11 s (60 irreducible k-points) to 73 s (2,356 irreducible k-points) on 4 vCPUs (Intel Xeon), summing to 2.2 min.", "Together these used 3.6 vCPU-hours."]}}